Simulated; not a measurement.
{"formula": "CrO(PO4)", "space_group": "Cc", "property": "altermagnetism and spin splitting", "method": {"name": "r²SCAN+U (U = 1 eV on Cr)", "program": "dft", "known_error": "Its classing of a given order agreed with a second analysis for all 137 antiferromagnets in our tests, so it is as sure as the calculated order and structure."}, "notes": ["In the calculated order, spins are opposed in all of the Cr–Cr pairs at 4.79 Å and in none at 4.82 Å. The real crystal's pattern can be another.", "The remaining notes are on the crystal's structure and ground state.", "In our tests on oxides, the gap in r²SCAN with a U missed measured ones by 0.5 eV on average, and was about as often too wide as too narrow.", "r²SCAN+U can choose the wrong magnetic order, or give one to a crystal that really has none."], "caution": "The crystal's structure or ground state is in some doubt; see the notes after the results.", "structure": {"cell": {"a": 7.088, "b": 6.885, "c": 7.765, "beta": 100.59}, "sites": [["Cr", "4a", 0, 0.2072, 0], ["P", "4a", 0.2094, 0.4602, 0.7235], ["O", "4a", 0.0266, 0.424, 0.1466], ["O", "4a", 0.1308, 0.0506, 0.097], ["O", "4a", 0.1658, 0.3313, 0.8702], ["O", "4a", 0.2708, 0.335, 0.5798], ["O", "4a", 0.3748, 0.3958, 0.2876]], "relaxed_in": "r²SCAN+U (U = 1 eV on Cr)", "starting_structure": "a calculated one from the Alexandria database"}, "values": {"is_altermagnet": false, "largest_spin_moment_within_a_sphere_μB": 0.82, "best_other_order_less_best_altermagnet_meV_per_magnetic_atom": -3.9}, "ground_state": {"method": "r²SCAN+U", "program": "dft", "energy_above_hull_meV_per_atom": 42, "magnetic_order": "antiferromagnetic"}, "notes_on_the_results": {"notes": ["It isn't an altermagnet, since a translation takes one spin's atoms to the other's, which makes the two spins' bands the same at every k-point. Of the orders that were searched, the best altermagnet lies 3.9 meV per Cr higher. That compares the best order of each sort on the structure and k-points of the search's rougher runs, and so leaves out what each gains by relaxing.", "The remaining notes are on the crystal's structure and ground state.", "Another structure of this formula, one from the Materials Project in space group P4/n, lies 15 meV per atom below the crystal."]}}